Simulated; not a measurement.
{"material": "amorphous SiO₂/largely crystalline HfO₂ with an oxide layer of 75% Pm and 25% Ce", "family": "dipole layers between amorphous silica and largely crystalline hafnia", "design": {"dopant": "Ce", "codopant": "Pm", "share": 75}, "added_cations_1e14_per_cm2": {"Ce": 1.81, "Pm": 5.44}, "method": "Learned potentials made this structure. NEP89 quenched the two films, and PET-MAD relaxed them, and then, with every mass set to 25 u, melted the middle of the stack at 5000 K, held it at 3200 K for 4.5 ps, cooled it to 1400 K in 9 ps and then to 100 K, and relaxed it. r²SCAN in our DFT code at 500 eV (PAW, Γ point, dipole correction) then relaxed it for up to 12 steps, towards 0.12 eV/Å. Atoms tagged 0 stayed where the potentials put them, and those tagged 2 moved as one body. The undoped stacks' and crystalline oxides' values were calculated beforehand in our DFT code, with the same PAW files. A threshold shift is the vacuum step of a blank, which is the same stack with a layer of HfO₂, less this stack's. The learned potential is poor for open 4f shells, so it melted La in place of Pm, and only the DFT relaxation tells the two apart. There Pm is trivalent, with its 4f electrons held in the core, so their levels are left out of the gap.", "check_against_measurements": "This method missed its check: for six elements, differences between mean shifts were 0.32 V off, where 0.25 was allowed and predicting no change gives 0.44. That supports a large change's direction, and not its size. The other quantities are unchecked. No measured shift was compared for Ce. No measured shift was compared for Pm.", "limits": "There is no silicon channel, gate metal or fixed charge, and the layer was put at the interface by hand. The potentials have no explicit long-range electrostatics. PET-MAD's energies favour large dipoles more than r²SCAN's do, so it probably exaggerates differences between layers. The slab's free faces can set its gap. The melt's height is fixed by an assumed volume for each oxide, which the added thickness mostly repeats.", "note": "This is one small glass. Its step scatters from glass to glass by 0.6 to 1.2 V, depending on the layer, so only the mean of many is a prediction. A state's shares are as our DFT code divides it among the atoms, and another division would give other shares.", "caution": "Some of these results are doubtful; see the notes after them.", "zero_of_the_shifts": "The blank only adds HfO₂ to HfO₂, which should shift nothing, yet its vacuum step lies 0.26 ± 0.05 V from that of the stack with no layer, for an unknown cause. So the zero of these shifts is unsure by about that much, and those from the blank were mostly more negative than the measured ones.", "threshold_shift_of_all_cells_V": {"mean": -0.546, "standard_error": 0.064, "cells": 127, "mean_from_the_stack_with_no_layer": -0.279}, "r2SCAN": {"vacuum_step_hafnia_less_silica_eV": -0.301, "slab_gap_eV": 1.454, "highest_filled_state_shares": {"O": 0.95, "Si": 0.0, "Hf": 0.04, "Pm": 0.0, "Ce": 0.0}, "lowest_empty_state_shares": {"O": 0.04, "Si": 0.0, "Hf": 0.0, "Pm": 0.0, "Ce": 0.96}, "threshold_shift_V": -1.2, "largest_force_left_eV_per_angstrom": 0.095, "dopants": {"Ce": {"effective_coordination_number": 4.47, "oxygen_bond_angstrom": 2.212, "share_of_its_oxygens_on_Si": 0.4, "share_of_its_oxygens_on_Hf": 0.6}, "Pm": {"effective_coordination_number": 5.1, "oxygen_bond_angstrom": 2.353, "share_of_its_oxygens_on_Si": 0.38, "share_of_its_oxygens_on_Hf": 0.62}}, "Si_O_Si_bridges": 43, "oxygens_on_one_Si": 10, "O_O_bonds": 0}, "structure_from_the_learned_potentials": {"cell_angstrom": [10.5, 10.5, 29.0], "elements": "O Si O O O O Si O O O Si O O O Si O O Si O Si O Si O O O Si O Si Si O Si Si O O O O Si O O O O O Si O O O O O Si Si Si Si O O O O O O O O Si O O Si Si Si O O Si O Si O O Hf O Hf Hf Hf Hf O Hf O Hf Hf O O Hf O Hf O Hf O Hf O O Hf O O O Hf O Hf O O O O O O O O O O Hf O O O O O O O O O O O Hf Hf Hf O Hf O O Hf O O O O Hf O Hf O Hf O O O O O Pm Pm Pm O O O Ce O O O Ce O O Pm O Pm Pm O O", "tags": "010100001001101001000101011101000010001111011110110101011011111010010011112211221221121212112222111112212221122121222111122212211112121112222121111111111111111111111", "positions_angstrom": [[2.121, 7.28, 5.043], [6.471, 9.375, 9.585], [10.264, 1.556, 7.778], [1.929, 3.48, 14.882], [2.691, 8.242, 7.533], [8.355, 8.876, 6.598], [4.831, 10.38, 5.927], [0.05, 10.174, 5.818], [4.392, 2.396, 13.914], [6.27, 8.581, 8.166], [0.687, 0.964, 6.555], [2.627, 8.956, 11.19], [1.509, 2.561, 9.687], [10.127, 7.461, 5.414], [1.44, 7.802, 11.156], [0.096, 8.623, 7.83], [5.405, 4.219, 6.193], [5.566, 4.702, 9.772], [1.073, 3.748, 7.383], [0.381, 2.865, 8.538], [3.674, 9.359, 5.349], [9.204, 3.294, 10.875], [3.021, 3.514, 5.52], [7.822, 8.858, 10.355], [0.8, 4.905, 5.059], [5.21, 1.341, 12.969], [6.487, 5.58, 13.287], [7.719, 0.892, 14.888], [0.868, 6.426, 5.627], [6.353, 3.288, 9.506], [1.425, 3.586, 5.808], [3.498, 0.993, 8.15], [4.831, 1.484, 5.453], [4.603, 10.494, 7.52], [6.52, 0.52, 9.527], [6.742, 6.724, 6.436], [9.913, 8.779, 6.368], [4.023, 2.496, 7.752], [3.486, 0.596, 9.735], [2.522, 3.002, 12.228], [8.449, 6.913, 12.021], [8.345, 4.358, 11.704], [6.857, 8.356, 6.68], [4.222, 4.653, 10.63], [3.714, 4.887, 13.799], [9.701, 3.662, 9.357], [6.476, 5.791, 10.666], [1.055, 6.288, 7.246], [3.055, 3.375, 13.721], [7.441, 5.653, 11.991], [1.317, 7.613, 8.136], [8.794, 8.432, 11.605], [0.813, 2.128, 5.405], [8.712, 9.392, 12.874], [2.126, 0.716, 7.297], [3.319, 8.121, 15.359], [4.254, 0.188, 12.318], [6.137, 9.443, 5.684], [8.304, 1.953, 10.723], [1.474, 7.182, 9.663], [3.828, 10.006, 10.903], [10.496, 3.047, 11.797], [1.179, 0.761, 11.573], [5.452, 5.758, 6.807], [6.735, 1.923, 10.327], [3.242, 7.932, 6.015], [4.287, 6.706, 6.2], [5.112, 9.046, 10.468], [4.372, 2.923, 6.209], [5.309, 5.519, 8.413], [1.38, 2.321, 11.309], [10.453, 8.493, 11.318], [5.906, 7.127, 18.214], [7.719, 5.865, 18.536], [2.471, 3.47, 21.936], [4.221, 4.884, 22.421], [2.266, 9.904, 15.886], [9.464, 3.243, 19.812], [4.22, 10.131, 22.435], [5.975, 5.996, 22.141], [4.218, 5.841, 18.569], [9.47, 3.466, 21.94], [0.72, 4.882, 22.421], [2.461, 8.427, 19.795], [2.516, 7.016, 18.118], [2.47, 0.744, 22.139], [9.44, 8.498, 19.844], [4.22, 8.758, 23.907], [0.727, 0.612, 18.645], [7.717, 3.509, 23.894], [4.162, 0.636, 18.548], [0.696, 2.089, 20.121], [9.472, 2.216, 23.523], [2.47, 8.718, 21.951], [4.217, 3.512, 23.892], [0.722, 10.13, 22.435], [9.636, 9.667, 18.189], [0.646, 8.765, 14.997], [2.318, 9.687, 18.188], [0.72, 5.843, 18.562], [4.149, 9.867, 20.234], [7.723, 4.882, 22.425], [0.72, 6.316, 23.952], [0.719, 9.838, 20.3], [4.221, 1.073, 23.952], [5.968, 3.472, 21.938], [5.968, 8.719, 21.952], [0.709, 4.627, 20.254], [7.721, 4.659, 20.259], [0.721, 1.072, 23.953], [0.724, 3.51, 23.892], [7.723, 2.176, 19.9], [2.471, 7.463, 23.531], [0.567, 6.01, 16.386], [7.726, 6.316, 23.955], [9.47, 0.739, 22.144], [5.973, 0.744, 22.141], [6.054, 4.548, 18.201], [4.249, 4.614, 20.217], [9.727, 1.985, 18.093], [9.46, 4.586, 18.265], [9.472, 5.994, 22.137], [9.469, 8.716, 21.95], [4.221, 6.317, 23.951], [5.945, 3.184, 19.781], [7.719, 10.13, 22.437], [5.971, 2.22, 23.522], [6.434, 0.759, 13.86], [2.461, 3.18, 19.827], [0.777, 0.65, 16.546], [2.451, 1.757, 18.322], [2.472, 2.22, 23.521], [7.699, 7.315, 19.994], [2.47, 5.996, 22.136], [0.738, 7.319, 19.987], [7.727, 9.804, 20.257], [5.974, 8.46, 19.866], [7.721, 1.071, 23.957], [9.472, 7.462, 23.531], [0.721, 8.757, 23.907], [5.973, 7.465, 23.532], [4.19, 7.316, 20.039], [7.716, 8.756, 23.908], [4.196, 2.086, 20.124], [5.802, 9.685, 18.263], [5.685, 1.895, 18.153], [4.205, 6.298, 12.07], [9.371, 8.004, 16.143], [6.259, 4.492, 15.601], [4.127, 10.486, 16.449], [9.256, 1.118, 14.323], [1.901, 6.764, 12.267], [0.282, 10.269, 13.264], [9.457, 7.1, 18.241], [5.856, 2.06, 11.675], [2.426, 4.539, 18.272], [2.463, 6.094, 15.564], [4.413, 5.748, 16.417], [7.633, 10.004, 15.801], [10.434, 2.617, 15.914], [1.991, 0.446, 14.228], [7.69, 0.7, 18.105], [5.443, 8.58, 16.257], [7.637, 6.114, 16.358], [7.589, 2.254, 15.808]]}, "structure_after_r2SCAN": {"cell_angstrom": [10.5, 10.5, 29.0], "elements": "O Si O O O O Si O O O Si O O O Si O O Si O Si O Si O O O Si O Si Si O Si Si O O O O Si O O O O O Si O O O O O Si Si Si Si O O O O O O O O Si O O Si Si Si O O Si O Si O O Hf O Hf Hf Hf Hf O Hf O Hf Hf O O Hf O Hf O Hf O Hf O O Hf O O O Hf O Hf O O O O O O O O O O Hf O O O O O O O O O O O Hf Hf Hf O Hf O O Hf O O O O Hf O Hf O Hf O O O O O Pm Pm Pm O O O Ce O O O Ce O O Pm O Pm Pm O O", "tags": "010100001001101001000101011101000010001111011110110101011011111010010011112211221221121212112222111112212221122121222111122212211112121112222121111111111111111111111", "positions_angstrom": [[2.121, 7.28, 5.043], [6.423, 9.296, 9.631], [10.264, 1.556, 7.778], [1.67, 3.162, 14.58], [2.691, 8.242, 7.533], [8.355, 8.876, 6.598], [4.831, 10.38, 5.927], [0.05, 10.174, 5.818], [4.332, 2.384, 13.824], [6.27, 8.581, 8.166], [0.687, 0.964, 6.555], [2.488, 9.024, 11.098], [1.516, 2.528, 9.631], [10.127, 7.461, 5.414], [1.398, 7.809, 11.153], [0.096, 8.623, 7.83], [5.405, 4.219, 6.193], [5.521, 4.553, 9.673], [1.073, 3.748, 7.383], [0.381, 2.865, 8.538], [3.674, 9.359, 5.349], [9.167, 3.226, 10.855], [3.021, 3.514, 5.52], [7.722, 8.786, 10.505], [0.8, 4.905, 5.059], [5.118, 1.35, 12.832], [6.265, 5.522, 13.121], [7.591, 0.958, 14.637], [0.868, 6.426, 5.627], [6.369, 3.19, 9.364], [1.425, 3.586, 5.808], [3.498, 0.993, 8.15], [4.831, 1.484, 5.453], [4.603, 10.494, 7.52], [6.469, 0.43, 9.564], [6.742, 6.724, 6.436], [9.913, 8.779, 6.368], [4.023, 2.496, 7.752], [3.46, 0.584, 9.713], [2.533, 2.671, 12.063], [8.415, 6.695, 11.927], [8.216, 4.184, 11.733], [6.857, 8.356, 6.68], [4.145, 4.443, 10.462], [3.411, 4.758, 13.516], [9.676, 3.641, 9.349], [6.395, 5.64, 10.59], [1.055, 6.288, 7.246], [2.889, 3.209, 13.558], [7.332, 5.509, 11.914], [1.317, 7.613, 8.136], [8.73, 8.254, 11.698], [0.813, 2.128, 5.405], [8.664, 8.998, 13.116], [2.126, 0.716, 7.297], [3.434, 8.201, 14.902], [4.233, 0.15, 12.212], [6.137, 9.443, 5.684], [8.285, 1.873, 10.664], [1.442, 7.16, 9.665], [3.771, 9.952, 10.84], [10.492, 3.068, 11.751], [0.797, 0.677, 11.349], [5.452, 5.758, 6.807], [6.712, 1.87, 10.276], [3.242, 7.932, 6.015], [4.287, 6.706, 6.2], [5.011, 8.935, 10.413], [4.372, 2.923, 6.209], [5.309, 5.519, 8.413], [1.273, 2.188, 11.208], [10.366, 8.393, 11.35], [5.684, 7.155, 17.681], [7.539, 5.904, 17.996], [2.273, 3.489, 21.404], [4.024, 4.903, 21.89], [2.274, 9.887, 15.542], [9.285, 3.247, 19.292], [4.023, 10.15, 21.904], [5.778, 6.015, 21.61], [3.982, 5.847, 18.008], [9.272, 3.485, 21.408], [0.523, 4.9, 21.89], [2.258, 8.435, 19.29], [2.276, 7.039, 17.515], [2.273, 0.763, 21.608], [9.271, 8.489, 19.326], [4.022, 8.776, 23.376], [0.554, 0.609, 18.089], [7.52, 3.528, 23.363], [4.041, 0.678, 18.084], [0.516, 2.082, 19.576], [9.274, 2.234, 22.992], [2.273, 8.737, 21.42], [4.02, 3.531, 23.361], [0.524, 10.149, 21.904], [9.465, 9.633, 17.649], [0.728, 8.544, 14.811], [2.168, 9.697, 17.677], [0.53, 5.82, 18.029], [3.96, 9.871, 19.726], [7.525, 4.901, 21.894], [0.523, 6.335, 23.421], [0.53, 9.849, 19.756], [4.024, 1.092, 23.42], [5.771, 3.491, 21.406], [5.771, 8.738, 21.42], [0.473, 4.63, 19.727], [7.537, 4.685, 19.706], [0.524, 1.091, 23.422], [0.526, 3.529, 23.361], [7.554, 2.197, 19.459], [2.274, 7.482, 23.0], [0.365, 5.909, 15.851], [7.529, 6.335, 23.424], [9.273, 0.758, 21.613], [5.776, 0.763, 21.61], [5.875, 4.576, 17.658], [4.082, 4.631, 19.675], [9.515, 1.92, 17.603], [9.276, 4.537, 17.677], [9.275, 6.013, 21.606], [9.272, 8.734, 21.419], [4.024, 6.336, 23.42], [5.781, 3.22, 19.272], [7.522, 10.148, 21.906], [5.774, 2.239, 22.991], [6.349, 0.677, 13.62], [2.28, 3.171, 19.316], [0.634, 0.65, 15.937], [2.296, 1.746, 17.81], [2.274, 2.239, 22.99], [7.502, 7.333, 19.452], [2.272, 6.015, 21.605], [0.562, 7.311, 19.462], [7.566, 9.818, 19.738], [5.759, 8.439, 19.362], [7.524, 1.09, 23.426], [9.275, 7.481, 23.0], [0.524, 8.776, 23.376], [5.775, 7.484, 23.001], [3.957, 7.319, 19.488], [7.519, 8.775, 23.377], [4.029, 2.107, 19.629], [5.677, 9.716, 17.818], [5.58, 1.901, 17.696], [4.14, 6.034, 11.903], [9.2, 8.042, 15.705], [5.997, 4.494, 15.309], [4.088, 10.548, 16.014], [9.083, 1.192, 13.991], [1.938, 6.814, 12.279], [0.172, 10.276, 13.202], [9.283, 7.077, 17.74], [5.781, 2.124, 11.572], [2.224, 4.547, 17.812], [2.201, 6.42, 15.027], [4.121, 5.685, 15.917], [7.535, 10.073, 15.56], [10.156, 2.707, 15.561], [2.046, 0.211, 13.745], [7.534, 0.662, 17.804], [5.469, 8.672, 15.85], [7.427, 6.268, 15.86], [7.426, 2.367, 15.453]]}, "notes_on_the_results": {"known_limit": "Where our DFT code holds a lanthanide's 4f shell in the core, it uses pslibrary's PAW files with an added f projector. That projector was set by agreement with VASP, so a repeat in VASP isn't wholly independent. "}, "run_times": ["melt and quench of 2 cells with the learned potential PET-MAD, 64 runs (165 atoms): 2,588 to 6,067 s each on 4 vCPUs (AMD EPYC, Intel Xeon).", "r²SCAN relaxation in our DFT code, 128 runs (165 atoms): 529 to 2,604 s each on 16 vCPUs (AMD EPYC, Intel Xeon).", "HSE06 single point in our DFT code, 4 runs (165 atoms): 817 to 1,322 s each on 16 vCPUs (AMD EPYC, Intel Xeon)."]}